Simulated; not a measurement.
{"formula": "PuCuPO", "space_group": "P4/nmm", "property": "magnetic ground state among collinear orders", "method": {"name": "r²SCAN", "program": "dft", "known_error": "On compounds of Ce, Yb and the actinides in our tests, it told rightly whether a magnet has a net moment or is an antiferromagnet in 29 of 41, and gave moments to 30 of 43 that have no magnetic order."}, "notes": ["The moments are spins alone, and a site's is that within a sphere whose radius is about 0.4 of its atom's shortest bond.", "The values with spin–orbit coupling rest on a further run, with no atom moved and the spins started along c. All the others leave it out. A small change in an actinide's spin doesn't show that the coupling matters little.", "The polarisation is averaged over about 0.1 eV.", "A partly filled 5f shell has several states in r²SCAN, and a calculation can end in one that is up to 0.1 eV per atom above the lowest, with another gap and another ranking of the magnetic orders. In our tests, r²SCAN's volumes for metals with moments on plutonium ran from 6% too small to 10% too large.", "The moments on plutonium are the spins alone, without the orbital moment, which opposes the spin and is usually as large or larger. The real moments on plutonium, and their order, may be quite different, and in many such metals they vanish.", "DFT can miss strong correlation in the 5f bands of plutonium, so the real states at the Fermi level may be quite different.", "r²SCAN can give a metal moments that are too large, or that the real one lacks, and can choose the wrong order."], "caution": "Some of these results are doubtful; see the notes after them.", "values": {"magnetic_order": "ferromagnetic", "kind_of_order_is_decided_in_this_method": false, "net_moment_μB_per_formula_unit": 4.22, "magnetisation_T": 0.82, "site_moments_μB": {"Pu": 3.94, "Cu": -0.08, "P": -0.11, "O": -0.05}, "spin_polarisation_at_fermi_level_percent": 75, "with_spin_orbit": {"sizes_of_spin_moments_μB": {"Pu": 3.74}, "net_spin_moment_μB_per_formula_unit": 4.01}, "without_it_on_the_same_k_points": {"sizes_of_spin_moments_μB": {"Pu": 3.94}, "net_spin_moment_μB_per_formula_unit": 4.2}, "list_of_orders_from_another_structure_or_filling": [{"order": "spins opposed in half of the Pu–Pu pairs at 3.72 Å, half at 3.83 Å and half at 6.24 Å", "energy_meV_per_magnetic_atom": -97}, {"order": "spins opposed in none of the Pu–Pu pairs at 3.72 Å, none at 3.83 Å and all at 6.24 Å", "energy_meV_per_magnetic_atom": 0.0}, {"order": "parallel spins", "energy_meV_per_magnetic_atom": 0}, {"order": "spins opposed in all of the Pu–Pu pairs at 3.72 Å, none at 3.83 Å and all at 6.24 Å", "energy_meV_per_magnetic_atom": 51}]}, "structure": {"origin_choice": 2, "cell": {"a": 3.813, "c": 8.217}, "sites": [["Pu", "2c", 0.25, 0.25, 0.3429], ["Cu", "2a", 0.75, 0.25, 0], ["P", "2c", 0.25, 0.25, 0.8314], ["O", "2b", 0.75, 0.25, 0.5]], "relaxed_in": "r²SCAN", "starting_structure": "a calculated one from the Alexandria database"}, "ground_state": {"method": "r²SCAN", "program": "dft", "energy_above_hull_meV_per_atom": 0}, "notes_on_the_results": {"notes": ["By their coarse meshes of k-points, the list's energies can be several meV off.", "The magnetic order is undecided, since the lowest states are too close to rank with confidence. One of them has opposed spins and no net moment, and the values are for another.", "This is the lowest state found from six collinear starts. The list's distances and energies, per Pu, are from rougher runs with fewer k-points, on the structure to which parallel spins first relaxed. With the two compared states relaxed and with the full k-points, the best other state (spins opposed in all of the pairs at 3.72 Å, none at 3.83 Å and all at 6.24 Å) lies 0.7 meV per Pu higher. The list leaves out further states, from +59 up.", "Parallel spins gain 135 meV per Pu by a distortion that changes the crystal's symmetry, to which an opposed order led, and the comparison allows for that. Much of that gain may come from another filling of the f orbitals, and not from the atoms' moves.", "A distortion to a lower symmetry shifts atoms by up to 0.03 Å, which is averaged out in the structure that is given. Before that averaging, Pu has 4 O (1 at 2.29, 2 at 2.30 and 1 at 2.32 Å).", "The list is from before parallel spins gained 135 meV per Pu, so its differences hold much of that gain, and aren't couplings of the spins."]}}